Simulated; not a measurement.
{"formula": "KPbCoBr5", "space_group": "C2/c", "property": "magnetic ordering temperature, exchange couplings and magnons", "method": {"name": "r²SCAN+U+rVV10 (U = 2.3 eV on Co) fit to collinear orders' energies, with a classical Monte Carlo", "program": "The DFT code and UppASD 6.0.2", "known_error": "On oxides and fluorides with a U it was mostly too low, and came within a quarter of the measured ordering temperature for 7 of 9 in our first test but only 1 of 11 in a second, where it gave 0.1 to 2 times the measured one, and it was far too high for a ferromagnetic iodide."}, "notes": ["These values belong to the calculated collinear order, which may well not be the real one, and another order would have others.", "The couplings are from the energies of collinear orders, with the relaxed crystal held. 13 runs were made, in cells of up to 32 atoms. The k-meshes have 8 to 27 points.", "The Curie–Weiss temperature is much rougher than an ordering temperature, and can have the wrong sign where couplings compete.", "With the same couplings, quantum spins S would have mean-field and Curie–Weiss temperatures (S + 1)/S times as large as these classical ones.", "With a U the couplings and magnons may still be too strong. Classical spins order too low, which can hide that in the temperature.", "The values leave out spin–orbit coupling.", "The remaining notes are on the crystal's structure and ground state.", "In our tests on five chlorides and bromides, the gap in r²SCAN with a U was up to 1.5 eV too narrow.", "With spin–orbit coupling a gap in r²SCAN+U+rVV10 is usually too narrow, so it needn't be nearer the real one than the gap without.", "r²SCAN+U+rVV10 can choose the wrong magnetic order, or give one to a crystal that really has none."], "caution": "Some of these results are doubtful; see the notes after them.", "values": {"neel_temperature_K": null}, "structure": {"cell": {"a": 9.384, "b": 12.608, "c": 10.227, "beta": 113.42}, "sites": [["K", "4e", 0, 0.3618, 0.25], ["Pb", "4a", 0, 0, 0], ["Co", "4e", 0, 0.6834, 0.25], ["Br", "4e", 0, 0.1098, 0.25], ["Br", "8f", 0.1362, 0.2108, 0.6399], ["Br", "8f", 0.1675, 0.4279, 0.9455]], "relaxed_in": "r²SCAN+U+rVV10 (U = 2.3 eV on Co)", "starting_structure": "a calculated one from the Alexandria database"}, "ground_state": {"method": "r²SCAN+U+rVV10", "program": "dft", "energy_above_hull_meV_per_atom": 58, "magnetic_order": "antiferromagnetic"}, "notes_on_the_results": {"notes": ["The fit is too poor for any of the figures below to be given as a value. Such a misfit comes from couplings of more than two spins, from orbitals that are filled differently in different orders, or from longer couplings than could be fitted.", "They are fitted to E = −Σ J e·e over pairs of unit vectors, so a positive J favours parallel spins. There are 5 couplings, out to 9.4 Å, which take in those of longer bonds. Of the couplings, 4 are too small to tell from none, and taken as none. The fit misses the energies by 0.26 meV per spin, where those energies span 1.1 meV per spin. The spins are Co 3.0 μB, by the orders' net moments.", "The chief couplings in meV, each with the first atom's number of such neighbours: Co–Co −0.17 (4 at 7.86 Å).", "All of one atom's couplings add up to: Co −0.67 meV.", "Cooled in UppASD, the model ends in a spiral or canted state, 0.67 meV per spin below this order. In that state the Co–Co pairs at 7.86 Å that are parallel in this order have a mean cosine of −1.00.", "In a classical Monte Carlo (UppASD) the cooled state orders at 1.1 K, against 2.6 K in mean field. That state isn't the collinear order that was calculated. In one direction its order has next to no stiffness, since its layers or chains are hardly coupled or since couplings cancel, and a lone layer or chain of such spins never quite orders. So the Monte Carlo's figure is only an estimate: the temperature at which the order spreads across the finite sample that was simulated, or across one of its layers. Whether and where the real crystal orders would depend on its anisotropy and on quantum fluctuations, which are left out. The Curie–Weiss temperature is −2.6 K for these classical spins."]}, "run_times": {"this_property": ["r²SCAN+U+rVV10 single point, 13 runs (spin-polarised): from 9 s (16 atoms, 3×3×3 k-mesh) to 51 s (32 atoms, 12 k-points) on 16 vCPUs (Intel Xeon), summing to 5.8 min.", "UppASD, classical Heisenberg Monte Carlo temperature scan with the model's ground state (2 spins and 4 couplings per cell, supercells of some thousands of spins): 55 s on 16 vCPUs (AMD EPYC).", "Together these used 1.8 vCPU-hours."]}}